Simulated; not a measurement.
{"material": "Nb₃Ge on O-terminated diamond(110)", "family": "contacts to diamond", "design": {"semiconductor": "diamond", "face": "(110)", "contact": "Nb3Ge", "termination": "O"}, "name": "Nb₃Ge on O-terminated diamond(110)", "semiconductor": "diamond", "semiconductor_face": "(110)", "contact": "Nb3Ge", "contact_structure": "A15", "contact_space_group": "Pm-3n", "spin": "none, so any magnetic order is left out", "terminating_element": "O", "segregated_element": null, "method": "Periodic cells of alternating semiconductor and contact, each with two interfaces and its own orientation of the contact, which takes the strain. The learned potential PET-MAD chose each cell's endings and arrangement. Our DFT code then relaxed all but the semiconductor's middle in r²SCAN (PAW, 480 eV). A barrier joins r²SCAN's Fermi level to the bulk's HSE06 band edges through the electrostatic potential in that middle, with spin–orbit coupling in the valence edge. It and the interface energy are means of the cell's two interfaces. The interface energy is against the bulk semiconductor and the strained contact, whose strain energy is the learned potential's, at the chemical potentials given, which are in the middle of any range that is left free, and against the pure element for any added atoms. That with no reservoir has each cell at the potentials that favour it least, of those that the two crystals allow. A relaxation has settled once its forces are under 0.12 eV/Å and the next step promises under 0.03 eV, or once they are under 0.35 eV/Å and two steps have gained under 0.03 eV.", "check_against_measurements": {"summary": "This method failed its comparison with measurements on such contacts. Against published hole barriers of 38 contacts on bare or terminated diamond, it was 0.62 eV off (root mean square), and 0.31 eV too high on average. The difference between two contacts or terminations was 0.66 eV off, which ties with the 0.67 eV of predicting none. Compounds and interface energies are unchecked. That comparison came before terminated faces were made to keep their order, and a rerun of most of those cases was no better. The calculated gap is 5.30 eV, against a measured 5.47 (as quoted by Baumann and Nemanich, Journal of Applied Physics 83, 2072, 1998). So these values are this method's, and aren't known to be a real contact's.", "properties": {}}, "notes": ["with one cell, the barrier is that of the arrangement found, and another search could give a different one", "the interface energy includes the added atoms' binding, against their own gas or crystal, so it can be negative", "every interface is clean and at 0 K; the search lets the outer 3 to 4 Å of each crystal mix, which for a reactive metal can take up most or all of the contact, as that may be only 11 Å thick", "the search is short and can miss the lowest arrangement, and the barriers have no image lowering or band bending", "the k-mesh is shifted to leave out the zone's centre, so states at a band's very edge aren't sampled; a negative barrier means that the Fermi level lies in the band, and its size is rough", "VASP supplied the band edges' small steps from the k-mesh to the true extrema, and the spin–orbit shift", "each face has one terminating atom for each of its outer atoms, and the search favoured arrangements that keep that layer on it under the contact"], "electron_barrier_eV": 3.63, "hole_barrier_eV": 1.66, "hse06_band_gap_eV": 5.3, "interface_energy_J_per_m2": -3.06, "interface_energy_with_no_reservoir_J_per_m2": -2.96, "values_are": "means over the cells", "cells_without_a_result": 0, "barrier_standard_error_eV": 0.52, "barrier_standard_error_is": "from the 0.52 eV by which such a contact's cells usually scatter", "chemical_potentials_against_the_elements_eV": {"C": 0.0, "Nb": -0.22, "Ge": -0.67}, "cells": [{"contact_face": "(110)", "contact_strains_percent": [-2.1, -2.1], "area_angstrom2": 35.9, "formula": "C120Ge6Nb20O16", "electron_barrier_eV": 3.63, "hole_barrier_eV": 1.66, "interface_energy_J_per_m2": -3.06, "k_mesh": [6, 4, 1], "largest_force_eV_per_angstrom": 0.306, "relaxation_settled": true, "thickest_mixed_layer_angstrom": 0.0, "contact_atoms": 26, "contact_atoms_over_3.6_angstrom_from_the_semiconductors": 18, "structure_from_the_learned_potential": {"lattice_angstrom": [[5.035, 0.0, 0.0], [0.0, 7.121, 0.0], [2.503, 3.565, 33.42]], "species": ["Nb", "Nb", "Ge", "Ge", "Nb", "Nb", "Nb", "Nb", "O", "O", "O", "O", "O", "O", "O", "O", "C", "C", "C", "C", "C", "C", "C", "C", "C", "C", "C", "C", "C", "C", "C", "C", "C", "C", "C", "C", "C", "C", "C", "C", "C", "C", "C", "C", "C", "C", "C", "C", "C", "C", "C", "C", "C", "C", "C", "C", "C", "C", "C", "C", "C", "C", "C", "C", "C", "C", "C", "C", "C", "C", "C", "C", "C", "C", "C", "C", "C", "C", "C", "C", "C", "C", "C", "C", "C", "C", "C", "C", "C", "C", "C", "C", "C", "C", "C", "C", "C", "C", "C", "C", "C", "C", "C", "C", "C", "C", "C", "C", "C", "C", "C", "C", "C", "C", "C", "C", "C", "C", "C", "C", "C", "C", "C", "C", "C", "C", "C", "C", "C", "C", "C", "C", "C", "C", "C", "C", "O", "O", "O", "O", "O", "O", "O", "O", "Nb", "Nb", "Nb", "Nb", "Ge", "Ge", "Nb", "Nb", "Nb", "Nb", "Nb", "Nb", "Ge", "Ge", "Nb", "Nb", "Nb", "Nb"], "cartesian_positions_angstrom": [[3.783, 3.68, -14.569], [1.263, 5.568, -14.558], [1.265, 2.779, -13.768], [3.783, 6.468, -13.737], [3.777, 1.89, -12.278], [1.264, 0.213, -12.222], [2.524, 4.61, -11.928], [0.003, 4.614, -11.929], [-0.008, 2.834, -10.978], [2.526, 2.831, -10.975], [2.516, 6.344, -10.887], [0.004, 6.348, -10.891], [3.786, 0.988, -10.514], [1.265, 1.014, -10.495], [3.784, 4.521, -10.343], [1.263, 4.489, -10.33], [5.037, 2.604, -9.491], [2.53, 2.602, -9.486], [2.511, 6.165, -9.432], [0.009, 6.174, -9.436], [1.265, 1.77, -9.409], [3.784, 1.759, -9.41], [3.781, 5.351, -9.3], [1.256, 5.336, -9.294], [2.515, 0.027, -8.215], [0.006, 0.03, -8.215], [-0.002, 3.57, -8.205], [2.525, 3.569, -8.199], [3.776, 0.891, -8.167], [1.262, 0.894, -8.163], [3.78, 4.448, -8.111], [1.261, 4.438, -8.112], [5.038, 2.67, -6.931], [2.52, 2.659, -6.932], [2.52, 6.231, -6.926], [1.258, 1.778, -6.917], [0.004, 6.23, -6.93], [3.782, 1.781, -6.916], [1.262, 5.333, -6.886], [3.78, 5.339, -6.89], [2.522, -0.001, -5.665], [0.001, 3.564, -5.661], [3.778, 0.891, -5.661], [2.52, 3.562, -5.667], [0.004, 0.004, -5.674], [1.266, 0.891, -5.66], [3.778, 4.458, -5.646], [1.262, 4.454, -5.643], [0.004, 2.667, -4.408], [2.519, 6.23, -4.404], [3.778, 1.783, -4.403], [-0.002, 6.238, -4.408], [2.519, 2.668, -4.41], [1.262, 1.781, -4.404], [1.255, 5.345, -4.398], [3.78, 5.341, -4.394], [0.0, 0.0, -3.147], [3.777, 4.451, -3.147], [0.0, 3.561, -3.147], [3.777, 0.89, -3.147], [2.518, 0.0, -3.147], [1.259, 4.451, -3.147], [2.518, 3.561, -3.147], [1.259, 0.89, -3.147], [1.259, 1.78, -1.888], [0.0, 6.231, -1.888], [1.259, 5.341, -1.888], [0.0, 2.67, -1.888], [3.777, 1.78, -1.888], [2.518, 6.231, -1.888], [3.777, 5.341, -1.888], [2.518, 2.67, -1.888], [2.518, 3.561, -0.629], [1.259, 0.89, -0.629], [2.518, 0.0, -0.629], [1.259, 4.451, -0.629], [0.0, 3.561, -0.629], [3.777, 0.89, -0.629], [0.0, 0.0, -0.629], [3.777, 4.451, -0.629], [3.777, 5.341, 0.629], [2.518, 2.67, 0.629], [3.777, 1.78, 0.629], [2.518, 6.231, 0.629], [1.259, 5.341, 0.629], [0.0, 2.67, 0.629], [1.259, 1.78, 0.629], [0.0, 6.231, 0.629], [0.0, 0.0, 1.888], [3.777, 4.451, 1.888], [0.0, 3.561, 1.888], [3.777, 0.89, 1.888], [2.518, 0.0, 1.888], [1.259, 4.451, 1.888], [2.518, 3.561, 1.888], [1.259, 0.89, 1.888], [1.259, 1.78, 3.147], [0.0, 6.231, 3.147], [1.259, 5.341, 3.147], [0.0, 2.67, 3.147], [3.777, 1.78, 3.147], [2.518, 6.231, 3.147], [3.777, 5.341, 3.147], [2.518, 2.67, 3.147], [3.776, 4.454, 4.393], [1.259, 4.449, 4.389], [1.257, 0.894, 4.409], [3.775, 0.888, 4.404], [0.0, 0.004, 4.413], [-0.002, 3.563, 4.411], [2.519, 3.557, 4.411], [2.513, 0.004, 4.411], [3.775, 5.338, 5.639], [1.254, 5.338, 5.627], [1.259, 1.778, 5.667], [3.775, 1.778, 5.658], [-0.003, 6.232, 5.673], [2.516, 6.232, 5.673], [5.035, 2.666, 5.678], [2.518, 2.664, 5.681], [1.259, 4.447, 6.852], [3.774, 4.452, 6.863], [1.259, 0.9, 6.915], [3.772, 0.894, 6.912], [2.517, 3.575, 6.944], [-0.004, 3.581, 6.946], [-0.0, 0.033, 6.958], [2.513, 0.028, 6.961], [1.257, 5.344, 8.037], [3.778, 5.358, 8.047], [1.256, 1.778, 8.155], [3.774, 1.759, 8.151], [2.513, 6.173, 8.181], [0.005, 6.177, 8.18], [2.523, 2.609, 8.231], [5.026, 2.61, 8.227], [1.258, 4.488, 9.074], [3.776, 4.524, 9.086], [1.254, 1.012, 9.233], [3.769, 0.99, 9.256], [2.517, 6.35, 9.639], [-0.004, 6.35, 9.64], [5.03, 2.833, 9.721], [2.523, 2.836, 9.722], [2.516, 4.614, 10.673], [-0.003, 4.612, 10.673], [1.253, 0.223, 10.964], [3.771, 1.888, 11.028], [3.772, 6.463, 12.49], [1.253, 2.792, 12.52], [1.252, 5.57, 13.307], [3.77, 3.685, 13.318], [2.514, 1.06, 14.226], [-0.005, 1.058, 14.228], [1.256, 3.755, 15.153], [3.772, 5.488, 15.146], [3.771, 2.837, 16.083], [1.254, 6.402, 16.082], [1.253, 1.929, 17.027], [3.773, 0.194, 17.023], [2.509, 4.621, 17.935], [-0.006, 4.621, 17.936]]}, "structure_relaxed_in_r2scan": {"lattice_angstrom": [[5.035, 0.0, 0.0], [0.0, 7.121, 0.0], [2.524, 3.558, 33.381]], "species": ["Nb", "Nb", "Ge", "Ge", "Nb", "Nb", "Nb", "Nb", "O", "O", "O", "O", "O", "O", "O", "O", "C", "C", "C", "C", "C", "C", "C", "C", "C", "C", "C", "C", "C", "C", "C", "C", "C", "C", "C", "C", "C", "C", "C", "C", "C", "C", "C", "C", "C", "C", "C", "C", "C", "C", "C", "C", "C", "C", "C", "C", "C", "C", "C", "C", "C", "C", "C", "C", "C", "C", "C", "C", "C", "C", "C", "C", "C", "C", "C", "C", "C", "C", "C", "C", "C", "C", "C", "C", "C", "C", "C", "C", "C", "C", "C", "C", "C", "C", "C", "C", "C", "C", "C", "C", "C", "C", "C", "C", "C", "C", "C", "C", "C", "C", "C", "C", "C", "C", "C", "C", "C", "C", "C", "C", "C", "C", "C", "C", "C", "C", "C", "C", "C", "C", "C", "C", "C", "C", "C", "C", "O", "O", "O", "O", "O", "O", "O", "O", "Nb", "Nb", "Nb", "Nb", "Ge", "Ge", "Nb", "Nb", "Nb", "Nb", "Nb", "Nb", "Ge", "Ge", "Nb", "Nb", "Nb", "Nb"], "cartesian_positions_angstrom": [[3.771, 3.619, -14.626], [1.253, 5.558, -14.622], [1.253, 2.827, -13.734], [3.771, 6.362, -13.703], [3.77, 1.894, -12.257], [1.253, 0.132, -12.263], [2.515, 4.577, -11.936], [-0.008, 4.576, -11.935], [-0.005, 2.797, -10.976], [2.513, 2.8, -10.973], [2.526, 6.336, -10.96], [-0.02, 6.335, -10.959], [3.767, 0.958, -10.474], [1.256, 0.934, -10.437], [3.769, 4.499, -10.348], [1.255, 4.484, -10.345], [5.035, 2.599, -9.49], [2.514, 2.598, -9.487], [2.512, 6.184, -9.46], [0.003, 6.187, -9.458], [1.257, 1.75, -9.41], [3.775, 1.756, -9.405], [3.776, 5.359, -9.324], [1.257, 5.35, -9.325], [2.517, 0.025, -8.221], [-0.003, 0.025, -8.22], [-0.003, 3.574, -8.224], [2.518, 3.571, -8.219], [3.775, 0.895, -8.167], [1.257, 0.893, -8.159], [3.774, 4.452, -8.132], [1.258, 4.445, -8.134], [5.036, 2.666, -6.945], [2.513, 2.66, -6.941], [2.513, 6.224, -6.937], [1.255, 1.777, -6.92], [0.001, 6.227, -6.936], [3.776, 1.784, -6.924], [1.256, 5.332, -6.901], [3.777, 5.34, -6.901], [2.519, 0.001, -5.675], [-0.003, 3.561, -5.673], [3.774, 0.896, -5.667], [2.519, 3.56, -5.673], [-0.002, 0.006, -5.676], [1.26, 0.89, -5.666], [3.775, 4.455, -5.654], [1.259, 4.449, -5.654], [0.004, 2.671, -4.41], [2.517, 6.232, -4.409], [3.777, 1.784, -4.406], [-0.002, 6.236, -4.411], [2.514, 2.67, -4.411], [1.258, 1.775, -4.408], [1.256, 5.341, -4.402], [3.777, 5.342, -4.4], [0.0, 0.0, -3.147], [3.777, 4.451, -3.147], [0.0, 3.561, -3.147], [3.777, 0.89, -3.147], [2.518, 0.0, -3.147], [1.259, 4.451, -3.147], [2.518, 3.561, -3.147], [1.259, 0.89, -3.147], [1.259, 1.78, -1.888], [0.0, 6.231, -1.888], [1.259, 5.341, -1.888], [0.0, 2.67, -1.888], [3.777, 1.78, -1.888], [2.518, 6.231, -1.888], [3.777, 5.341, -1.888], [2.518, 2.67, -1.888], [2.518, 3.561, -0.629], [1.259, 0.89, -0.629], [2.518, 0.0, -0.629], [1.259, 4.451, -0.629], [0.0, 3.561, -0.629], [3.777, 0.89, -0.629], [0.0, 0.0, -0.629], [3.777, 4.451, -0.629], [3.777, 5.341, 0.629], [2.518, 2.67, 0.629], [3.777, 1.78, 0.629], [2.518, 6.231, 0.629], [1.259, 5.341, 0.629], [0.0, 2.67, 0.629], [1.259, 1.78, 0.629], [0.0, 6.231, 0.629], [0.0, 0.0, 1.888], [3.777, 4.451, 1.888], [0.0, 3.561, 1.888], [3.777, 0.89, 1.888], [2.518, 0.0, 1.888], [1.259, 4.451, 1.888], [2.518, 3.561, 1.888], [1.259, 0.89, 1.888], [1.259, 1.78, 3.147], [0.0, 6.231, 3.147], [1.259, 5.341, 3.147], [0.0, 2.67, 3.147], [3.777, 1.78, 3.147], [2.518, 6.231, 3.147], [3.777, 5.341, 3.147], [2.518, 2.67, 3.147], [3.777, 4.452, 4.396], [1.26, 4.453, 4.401], [1.259, 0.894, 4.401], [3.777, 0.895, 4.408], [0.001, 0.005, 4.41], [-0.001, 3.562, 4.41], [2.52, 3.562, 4.41], [2.517, 0.006, 4.409], [3.777, 5.344, 5.636], [1.26, 5.342, 5.645], [1.259, 1.782, 5.655], [3.777, 1.78, 5.666], [0.002, 6.23, 5.673], [2.518, 6.231, 5.672], [5.035, 2.664, 5.679], [2.519, 2.664, 5.68], [1.259, 4.442, 6.866], [3.778, 4.45, 6.866], [1.26, 0.892, 6.89], [3.778, 0.885, 6.903], [2.52, 3.57, 6.963], [0.0, 3.569, 6.962], [0.003, 0.024, 6.958], [2.518, 0.024, 6.958], [1.26, 5.344, 8.059], [3.778, 5.356, 8.062], [1.26, 1.743, 8.144], [3.778, 1.744, 8.14], [2.512, 6.182, 8.194], [0.009, 6.183, 8.193], [2.52, 2.588, 8.226], [5.035, 2.588, 8.224], [1.26, 4.48, 9.081], [3.78, 4.489, 9.084], [1.259, 0.931, 9.175], [3.781, 0.951, 9.212], [2.531, 6.329, 9.693], [-0.006, 6.328, 9.692], [5.037, 2.792, 9.711], [2.519, 2.791, 9.712], [2.522, 4.57, 10.672], [-0.0, 4.57, 10.672], [1.261, 0.125, 11.0], [3.779, 1.888, 10.994], [3.778, 6.359, 12.438], [1.26, 2.823, 12.472], [1.26, 5.554, 13.359], [3.778, 3.616, 13.363], [2.512, 1.019, 14.136], [0.008, 1.019, 14.136], [1.26, 3.705, 15.11], [3.777, 5.453, 15.101], [3.777, 2.796, 16.055], [1.26, 6.356, 16.063], [1.26, 1.892, 17.016], [3.777, 0.143, 17.007], [2.526, 4.58, 17.982], [-0.006, 4.58, 17.982]]}}], "notes_on_the_results": {"notes": ["the search could add or remove atoms at the chemical potentials given, as if from a reservoir, and the interface energy includes what that gained; had the two crystals been their only source, with pure elements left over, the same cells would give −2.96 J/m², or less if those elements reacted in turn"]}, "run_times": ["structure search with the learned potential PET-MAD, 3 runs (162 to 234 atoms): 1,542 to 2,065 s each on 16 vCPUs (AMD EPYC).", "r²SCAN relaxation in our DFT code (162 atoms): 435 s on 16 vCPUs (Intel Xeon).", "r²SCAN single point in our DFT code (162 atoms): 673 s on 16 vCPUs (AMD EPYC)."]}